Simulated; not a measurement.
{"formula": "PbCuAsS3", "space_group": "Pmn2_1", "property": "relaxed structure and ground state", "method": {"name": "revPBE", "program": "dft", "in_general": "The crystal is relaxed with density functional theory in a plane-wave PAW code, using revPBE, a GGA functional, with spin. DFT starts from a learned potential's guess (PET-MAD or PET-OMat) where that lies near the starting structure, and from the starting structure too where the guess goes far. A few collinear magnetic orders are tried wherever a moment survives, and the relaxation keeps the starting symmetry unless such an order lowers it. All this is at 0 K, for perfectly ordered crystals, without zero-point energy, spin–orbit coupling, a Hubbard U or long-range dispersion forces.", "caveats": ["Spin–orbit coupling, which is left out, may narrow or close this gap. In our tests on 186 insulators with lead, pooled over methods from PBE and r²SCAN to hybrids and G₀W₀, it took 0.3 eV off the gap in the median, and up to 1.4."]}, "values": {"volume_Å3_per_atom": 25.23, "density_g_per_cm3": 4.85, "formation_energy_eV_per_atom": -0.275, "band_gap_eV": 0.85, "least_direct_gap_eV": 0.88, "magnetic_order": "none"}, "structure": {"cell": {"a": 7.743, "b": 8.389, "c": 9.32}, "sites": [["Pb", "2a", 0, 0.0322, 0], ["Pb", "2a", 0, 0.4215, 0.3164], ["Cu", "4b", 0.2365, 0.2252, 0.7273], ["As", "2a", 0, -0.0017, 0.4639], ["As", "2a", 0, 0.5656, 0.8829], ["S", "2a", 0, 0.242, 0.5784], ["S", "2a", 0, 0.7109, 0.099], ["S", "4b", 0.2236, 0.0401, 0.3046], ["S", "4b", 0.2252, 0.3931, 0.9287]], "relaxed_in": "revPBE", "starting_structure": "a measured one from the Crystallography Open Database", "before_relaxation": {"space_group": "Pmn2_1", "cell": {"a": 7.634, "b": 8.076, "c": 8.737}, "sites": [["Pb", "2a", 0, 0.0537, 0], ["Pb", "2a", 0, 0.421, 0.3134], ["Cu", "4b", 0.2411, 0.2257, 0.7348], ["As", "2a", 0, 0.0041, 0.4646], ["As", "2a", 0, 0.5632, 0.8809], ["S", "2a", 0, 0.2515, 0.5863], ["S", "2a", 0, 0.722, 0.0997], ["S", "4b", 0.2247, 0.0587, 0.3013], ["S", "4b", 0.2294, 0.3958, 0.9507]]}}, "measured": ["Measured at an unlisted temperature: a = 7.634 Å, b = 8.076 Å and c = 8.737 Å (Edenharter et al., Zeitschrift für Kristallographie 131, 397, 1970; COD 9008199). The relaxed volume is 12.4% larger. In the measured cell, the relaxed fractional coordinates put every atom within 0.18 Å of its measured place."], "notes_on_the_results": {"notes": ["Relaxed PbCuAsS₃: space group Pmn2_1, 24 atoms in the primitive cell, 25.23 Å³ per atom, 4.85 g/cm³", "Neighbours: Pb1 has 5 S (1 at 2.85, 2 at 2.88 and 2 at 3.33 Å) [2 more S at 3.56 Å]. Pb2 has 4 S (2 at 2.84, 1 at 2.87 and 1 at 3.16 Å) [PbS₄, all to one side, with angles of 79, 88, 97 and 161°; 2 more S at 3.64 Å]. Cu has 4 S at 2.30 to 2.42 Å [CuS₄ tetrahedron, angles 104 to 115°]. As1 and As2 have 3 S at 2.31 to 2.35 Å [AsS₃ trigonal pyramid]. S1 has 2 Cu at 2.30 Å, 1 As at 2.31 Å and 1 Pb at 2.87 Å. S2 has 1 As at 2.35 Å, 2 Cu at 2.42 Å and 2 Pb at 2.85 and 3.16 Å. S3 has 1 As at 2.31 Å, 1 Cu at 2.36 Å (As–S–Cu 99°) and 2 Pb at 2.88 and 3.33 Å. S4 has 1 As at 2.31 Å, 1 Cu at 2.35 Å (As–S–Cu 105°) and 1 Pb at 2.84 Å. The shortest Pb–Cu distance is 3.53 Å and Cu–Cu 3.66 Å.", "Formation energy: −0.275 eV per atom, from fcc Pb (space group Fm-3m), fcc Cu (space group Fm-3m), grey As (space group R-3m) and orthorhombic S₈ (space group Fddd).", "Magnetism: no moments survive from a start with parallel spins.", "Band gap (revPBE): 0.85 eV, indirect, from Γ to a point near k = (0, 0.21, 0). At their nearest, the two edges' k-points lie 0.15 Å⁻¹ apart. The least direct gap is 0.88 eV, at a point near k = (0, 0.15, 0). Spin–orbit coupling, which is left out, may narrow or close this gap. In our tests on 186 insulators with lead, pooled over methods from PBE and r²SCAN to hybrids and G₀W₀, it took 0.3 eV off the gap in the median, and up to 1.4. Here k is in the reciprocal axes of the conventional cell."]}, "run_times": {"this_calculation": ["The learned potential PET-MAD, first guess at the structure, which DFT may not use (24 atoms): 19 s on 4 vCPUs (AMD EPYC).", "revPBE single point, 3 runs (24 atoms): from 39 s (64 k-points) to 1.8 min (3×3×3 k-mesh, spin-polarised) on 4 vCPUs, summing to 3.2 min.", "revPBE relaxation (24 atoms, 36 k-points, 10 steps): 2.2 min on 16 vCPUs (AMD EPYC).", "revPBE single point with band energies (24 atoms, 54 k-points, bands at 73 k-points): 38 s on 16 vCPUs (AMD EPYC).", "revPBE single point with band energies (24 atoms, 54 k-points, bands at 12 k-points): 59 s on 4 vCPUs (AMD EPYC).", "Together these used 64 vCPU-minutes."]}}